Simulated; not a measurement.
{"formula": "YCmS3", "space_group": "Cmcm", "property": "relaxed structure and formation energy", "method": {"name": "r²SCAN", "program": "dft", "known_error": "On compounds of Pa to Cm in our tests, with or without rVV10, it missed over 50 measured formation enthalpies by 0.07 to 0.08 eV per atom and 147 volumes by 2.2% on average."}, "notes": ["DFT took every step of the relaxation. No distortion of lower symmetry was looked for, except any that an order of spins or orbitals brings, so the crystal may be unstable against one.", "The values with spin–orbit coupling rest on a further run, with no atom moved and the spins started along c. All the others leave it out. With Pa to Cm we haven't tested the coupling's effect on the formation energy against measurement, and it can differ much between functionals and between programs.", "The hull is built from a list of measured and predicted phases of these elements, in the same method. Most of those were relaxed by a learned potential and then loosely by DFT, which in a few left the potential's cell as it was.", "In our tests the cohesive energies of 22 transition metals missed by 0.4 eV per atom on average, and a compound carries its elements' errors in proportion.", "In our tests the cohesive energies of Th to Cm missed by up to 1 eV per atom.", "The density takes Cm's mass number as 247.", "A label such as S1 counts that element's sites, in the structure's order.", "Nearly all the compounds of Cm from which the hull is built are copies of like elements' compounds, so a missing competing phase is likelier than usual.", "Curium has no stable isotope, so this crystal is radioactive.", "Its gap is called direct or indirect in the zone of the magnetic cell, which is twice as large as the crystal's primitive cell and folds its bands.", "The gap in r²SCAN is typically 20 to 30% too narrow, by our tests.", "r²SCAN can choose the wrong magnetic order, or give one to a crystal that really has none."], "structure": {"cell": {"a": 3.868, "b": 12.691, "c": 9.564}, "sites": [["Y", "4a", 0, 0, 0], ["Cm", "4c", 0, 0.2512, 0.25], ["S", "4c", 0, 0.9059, 0.25], ["S", "8f", 0, 0.3559, 0.5679]], "relaxed_in": "r²SCAN", "before_relaxation": {"source": "a guess, made by putting other elements into another crystal's structure, with its cell estimated from like compounds, by learned potentials and a fit to DFT's volumes", "space_group": "Cmcm", "cell": {"a": 3.882, "b": 12.617, "c": 9.526}, "sites": [["Y", "4a", 0, 0, 0], ["Cm", "4c", 0, 0.2522, 0.25], ["S", "4c", 0, 0.909, 0.25], ["S", "8f", 0, 0.3566, 0.5661]]}}, "values": {"formation_energy_eV_per_atom": -2.326, "energy_above_hull_meV_per_atom": 13, "cohesive_energy_eV_per_atom": 5.68, "band_gap_eV": 1.18, "gap_is_direct": false, "least_direct_gap_eV": 1.57, "density_g_per_cm3": 6.11, "volume_Å3_per_atom": 23.47, "magnetic_order": "antiferromagnetic", "kind_of_order_is_decided_in_this_method": true, "net_moment_μB_per_formula_unit": 0.0, "formation_energy_with_spin_orbit_eV_per_atom": -2.312, "band_gap_with_spin_orbit_eV": 1.17, "dimensions_of_bonding": 3, "is_polar": false, "nearest_neighbours_Å": {"Y–S": 2.67, "Cm–S": 2.76}, "neighbours": {"Y": "6 S (2 at 2.67 and 4 at 2.74 Å) [YS₆ octahedron, angles 85 to 95°]", "Cm": "8 S (2 at 2.76, 4 at 2.94 and 2 at 3.32 Å)", "S1": "2 Y at 2.67 Å and 2 Cm at 2.76 Å", "S2": "2 Y at 2.74 Å and 3 Cm (2 at 2.94 and 1 at 3.32 Å)"}, "shortest_distances_of_other_pairs_Å": {"Y–Y": 3.87, "Cm–Cm": 3.87, "Y–Cm": 3.99}, "lowest_mixture_of_other_formulas": [{"formula": "Y3CmS6", "space_group": "P2_1/m", "share_of_atoms": 0.667, "formation_energy_eV_per_atom": -2.375, "structure_is_by_analogy": true}, {"formula": "Cm2S3", "space_group": "Pnma", "share_of_atoms": 0.333, "formation_energy_eV_per_atom": -2.266, "structure_is_by_analogy": true}], "energy_above_that_mixture_meV_per_atom": 13}, "notes_on_the_results": {"notes": ["Through its 6 S, Y shares edges with 2 Y and 6 Cm, and corners with 2 Y (Y–S–Y 127°) and 4 Cm. Through its 8 S, Cm shares faces with 2 Cm, edges with 6 Y and 4 Cm, and corners with 4 Y.", "The formation energy is relative to hcp Y (ferromagnetic in r²SCAN, unlike the real metal; the moments lower that metal by about 40 meV per Y atom), antiferromagnetic distorted double hcp Cm and orthorhombic S₈.", "Another structure of this formula, one built by analogy with a form of LaYS₃, in space group P2_1/m, lies 1 meV per atom below the crystal, which counts as a tie, and its volume is about 3% smaller.", "The relaxed crystal is itself among the listed phases, one built by analogy with a form of NdLuS₃."]}, "run_times": {"relaxation_and_ground_state": ["r²SCAN single point, 12 runs (spin-polarised): from 15 s (10 atoms, 24 k-points, light settings) to 99 s (10 atoms, 192 k-points) on 4 vCPUs (Intel Xeon), summing to 8.2 min.", "r²SCAN single point, 2 runs (20 atoms, 96 k-points, spin-polarised): 77 to 81 s each on 16 vCPUs (Intel Xeon).", "r²SCAN relaxation (10 atoms, 48 k-points, spin-polarised, 7 steps): 52 s on 16 vCPUs (Intel Xeon).", "r²SCAN single point with band energies, 4 runs (20 atoms, spin-polarised): from 28 s (12 k-points, bands at 15 k-points) to 87 s (96 k-points, bands at 78 k-points) on 16 vCPUs (Intel Xeon), summing to 3.6 min.", "r²SCAN+SOC single point with band energies (20 atoms, 12 k-points, bands at 15 k-points): 4.1 min on 16 vCPUs (Intel Xeon).", "Together these used 3.6 vCPU-hours."]}}